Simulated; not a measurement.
{"formula": "Ba4CaSe5", "space_group": "R-3m", "property": "band gap under pressure", "method": {"name": "r²SCAN+rVV10, from cells of slightly less and more volume with the shape and atoms relaxed, at 0 K", "program": "dft", "known_error": "In our tests of r²SCAN on nine mostly stiff crystals without moments, the gap's dE/d ln V was on average 1.0 eV from the measured one and its dE/dP 7 meV per GPa, though a soft crystal's error per GPa can be many times that."}, "notes": ["The remaining notes are on the crystal's structure and ground state.", "The gap in r²SCAN+rVV10 is typically 20 to 30% too narrow, by our tests."], "values": {"gap_slope_with_pressure_meV_per_GPa": -43.6, "gap_slope_with_log_volume_eV": 1.86, "least_direct_gap_slope_with_log_volume_eV": 1.99, "hydrostatic_bulk_modulus_GPa": 42.6}, "structure": {"cell": {"a": 4.571, "c": 56.197}, "sites": [["Ba", "6c", 0, 0, 0.2013], ["Ba", "6c", 0, 0, 0.396], ["Ca", "3a", 0, 0, 0], ["Se", "3b", 0, 0, 0.5], ["Se", "6c", 0, 0, 0.0974], ["Se", "6c", 0, 0, 0.3053]], "relaxed_in": "r²SCAN+rVV10", "starting_structure": "a calculated one from the Alexandria database"}, "ground_state": {"method": "r²SCAN+rVV10", "program": "dft", "energy_above_hull_meV_per_atom": 27, "band_gap_eV": 2.22, "magnetic_order": "none"}, "notes_on_the_results": {"notes": ["With 2% less and more volume (steps of 0.02 in ln V), and the shape and atoms relaxed, the pressure changes by +0.89 and −0.82 GPa, which is a bulk modulus of 42.6 GPa. Each 1% of volume changes a by 0.35% and c by 0.30%.", "The r²SCAN+rVV10 gap changes by −39 meV when squeezed and by +35 meV when stretched, so dE/d ln V is 1.86 eV and dE/dP is −43.6 meV per GPa.", "The least direct gap changes by −42 meV when squeezed and by +38 meV when stretched, so its dE/d ln V is 1.99 eV and its dE/dP is −46.7 meV per GPa."]}, "run_times": {"this_property": ["r²SCAN+rVV10 relaxation in a fixed cell, 5 runs (10 atoms, 128 k-points): from 7 s (1 step) to 10 s (2 steps) on 16 vCPUs (AMD EPYC), summing to 41 s.", "r²SCAN+rVV10 single point with band energies, 3 runs (10 atoms, 25 k-points, bands at 15 k-points): 10 to 12 s each on 4 vCPUs (AMD EPYC), summing to 33 s.", "Together these used 13 vCPU-minutes."]}}